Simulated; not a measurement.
{"formula": "CrOCl", "space_group": "Pmmn", "property": "the elastic constants, and the bulk, shear and Young's moduli", "method": {"name": "small strains, starting from the crystal as relaxed in revPBE+D3", "program": "our DFT code", "run_in": "revPBE+D3", "as_run": ["Our DFT code strained the relaxed crystal, in revPBE+D3."], "by_quantity": ["bulk modulus: revPBE+D3, Hill's mean"], "in_general": "The cell is strained slightly along each independent direction, its atoms are relaxed, and the elastic constants are read from the stresses, in the ground state's own method and magnetic order. The moduli are Hill's means for a dense polycrystal at 0 K. They say how a perfect crystal gives at first, and nothing of when it yields or breaks. Our DFT code, VASP or ABINIT gives the forces and stresses, and our own scripts fit the constants to them. Outside our DFT code they also relax the atoms, and they correct VASP's stress for its cutoff."}, "notes": ["Our DFT code strained the relaxed crystal, in revPBE+D3."], "caution": "Some of these results are doubtful; see the notes after them.", "values": {"bulk_modulus_in_GPa": 44, "shear_modulus_in_GPa": 32, "Young's_modulus_in_GPa": 77}, "structure": {"origin_choice": 2, "cell": {"a": 3.168, "b": 3.868, "c": 7.698}, "sites": [["Cr", "2a", 0.25, 0.25, 0.1102], ["O", "2b", 0.25, 0.75, 0.057], ["Cl", "2b", 0.25, 0.75, 0.6697]], "relaxed_in": "revPBE+D3", "starting_structure": "a calculated one from the Materials Project"}, "notes_on_the_results": {"notes": ["Elastic constants in GPa (atoms relaxed under strains of about 1%, x along a and y in the plane of a and b, averaged over magnetic domains): C₁₁ = 146, C₁₂ = 25.9, C₁₃ = 14.8, C₂₂ = 244, C₂₃ = 12.4, C₃₃ = 32.5, C₄₄ = 15.9, C₅₅ = 16.9, C₆₆ = 44.9.", "A polycrystal, by Hill's mean: bulk modulus 44.0 GPa, shear modulus 32.0 GPa, Young's modulus 77.2 GPa, Poisson's ratio 0.21. The crystal is so anisotropic that the mean is only a rough guide, since Reuss's and Voigt's bounds put the bulk modulus between 29.3 and 58.6 GPa and the shear modulus between 23.8 and 40.1 GPa."]}, "run_times": {"this_calculation": ["Our DFT code, revPBE+D3 relaxation in a fixed cell for the elastic constants, 9 runs (12 atoms, 96 k-points, spin-polarised): from 6 s (4 steps) to 27 s (6 steps) on 16 vCPUs, summing to 94 s."]}}